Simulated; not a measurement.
{"fragment": "SiF3N(CH3)2", "formula": "SiC2H6NF3", "face": "HfSi(210)", "about": "Part of a network of reactions for the thermal atomic layer deposition of HfSi on itself. The slab was cut from the crystal at rev-vdW-DF2's lattice (a = 6.878, b = 3.778, c = 5.234 Å), and is 6.0 Å thick, with its lowest 42% of atoms held and Si outermost. In rev-vdW-DF2 it had the lowest surface energy of 39 endings of 9 low-index faces that aren't polar, each in its smallest cell, at chemical potentials midway between those of the film's equilibria with its two neighbouring solids. In rev-vdW-DF2's tests of this slab with Cl, CO and an adatom, a finer k-mesh than the energies' moved an energy of adsorption by up to 0.004 eV (0.2%), a wider cell (where the site was the same) by 0.009 eV (0.5%), and more held layers by 0.07 eV (4.1%), where the percentages are of those energies' mean size.", "method": "Plane-wave PAW DFT. rev-vdW-DF2 made the structures and vibrations, from starts that learned potentials proposed, and r²SCAN+rVV10, optB88-vdW and RPBE are single points on those structures. optB88-vdW is close kin to rev-vdW-DF2, so their agreement shows little, and RPBE has no dispersion, so it binds large fragments too weakly. A star marks what is adsorbed. Each fragment is alone in its cell on a clean face, where a film that grows is crowded and rough. Energies are electronic, with no zero-point energy unless they say so. The slab is Hf24Si24, with its lowest 20 atoms held, in a cell of 1.07 nm² by 22.5 Å, with a dipole correction. Its k-mesh is 2×2 shifted for structures and 3×3 for energies, which are extrapolated from a Gaussian smearing of 0.2 eV. Each energy had a search for lower electronic states. rev-vdW-DF2's also tested for a magnet, and the other methods have spin only where it found one. Free molecules and solids were relaxed in rev-vdW-DF2 too, in cells and meshes of their own, and each method has one cutoff for them and the slab. Atoms count as bonded within 1.22 times the sum of their covalent radii plus 0.1 Å, and hollows of different stacking aren't told apart. Wavenumbers are with the slab held still, so by the reduced mass the stretch of a bond to one of its atoms is too low, by up to about half where that atom is much the lighter.", "search": "The learned potential PET-MAD relaxed 112 starts, which were made by bringing the free molecule down onto the face, so a form that lies behind a barrier isn't among them. It then tried 96 changes to the lowest. Another learned potential relaxed 144 more starts. DFT relaxed 5 of the proposed structures.", "known_errors": ["Against 9 binding energies of H, O and small molecules on Ru, Rh and Ir, derived from measurements, the mean absolute error was 0.33 eV (29% of the mean size) in rev-vdW-DF2, 0.49 (43%) in r²SCAN+rVV10, 0.33 (29%) in optB88-vdW and 0.29 (25%) in RPBE. In rev-vdW-DF2, all of them were too strong. RPBE's error is mostly that of NH₃ and two alkanes, which it binds too weakly or not at all. In rev-vdW-DF2, 7 differences between them of over 0.2 eV (0.61 on average) were 25% off, and 100% had the right sign. So rev-vdW-DF2 missed our pass mark (0.2 eV and 25%, with differences under 50% off and 85% right in sign). Trends between faces are barely tested. No measured case had a halogen, a precursor or a large ligand, or was on Mo or a compound.", "A random 75 early fragments were searched again, about three times as hard and from another seed. In rev-vdW-DF2 that found a state over 0.1 eV lower (3% of a mean formation energy) in 6 of them, by at most 0.8 eV. The larger ones among them had had about 50 to 65 starts on PET-MAD, where later ones have 112."], "adsorption_energy_eV": {"reaction": "SiF3N(CH3)2(g) → SiF3N(CH3)2*", "rev-vdW-DF2": -0.92, "r²SCAN+rVV10": -1.06, "optB88-vdW": -1.02, "RPBE": 0.16, "range": "1.22 eV, 154% of their mean size (0.14 eV without RPBE)", "signs": "differ, but only by RPBE's"}, "formation_energy_eV": {"reaction": "2 CH4(g) + NH3(g) + SiH4(g) + 3 HF(g) → SiF3N(CH3)2* + 6 H2(g)", "rev-vdW-DF2": -3.49, "r²SCAN+rVV10": -3.71, "optB88-vdW": -3.8, "RPBE": -1.48, "range": "2.32 eV, 74% of their mean size (0.31 eV without RPBE)", "signs": "agree"}, "desorption": {"about": "Whole, by detailed balance with an ideal gas, assuming that every collision sticks with no barrier, on 15 sites a nm². It may react sooner. The adsorbate's atoms vibrate harmonically on a rigid slab, with imaginary modes and those under 50 cm⁻¹ raised to that, which understates the entropy of what is loosely bound.", "°C": [200, 300, 400], "rev-vdW-DF2_zero_point_change_on_adsorbing_eV": 0.03, "free_energy_of_adsorption_at_10_Pa_eV": {"rev-vdW-DF2": [0.46, 0.74, 1.01], "r²SCAN+rVV10": [0.32, 0.59, 0.87], "optB88-vdW": [0.36, 0.64, 0.91]}, "log10_rate_constant_per_s": {"rev-vdW-DF2": [8.8, 10.3, 11.3], "r²SCAN+rVV10": [7.3, 9.0, 10.3], "optB88-vdW": [7.7, 9.4, 10.6], "range": [1.5, 1.3, 1.0]}, "unbound_at_this_structure_or_too_weakly_bound_for_a_rate_in": ["RPBE"]}, "in_rev-vdW-DF2": {"bonded": "N to 1 Hf", "bonds_to_the_slab_Å": {"N5–Hf(s)": [2.51]}, "own_bonds_Å": {"C1–N5": 1.5, "N5–C6": 1.5, "N5–Si10": 1.76, "Si10–F11": 1.59, "Si10–F12": 1.58, "Si10–F13": 1.59}, "bader_charge_e": -0.14, "bader_charges_e": {"C1": 0.26, "N5": -1.46, "C6": 0.25, "Si10": 3.23, "F11": -0.84, "F12": -0.86, "F13": -0.89}, "work_function_eV": {"clean": 4.4, "with_it": 3.91}, "d_band_centre_of_the_bonded_atoms_when_clean_eV": 1.36, "largest_move_of_a_slab_atom_Å": 0.17, "wavenumbers_cm-1": "31 41 56 74 87 131 159 191 222 243 271 275 285 311 373 397 444 645 817 876 898 949 985 1081 1083 1147 1212 1386 1412 1424 1437 1442 1453 2912 2924 2991 3000 3022 3029", "poses_and_their_eV_above_it_on_the_structures_mesh": [["N to 1 Hf", 0.0], ["N to 1 Hf", 0.03], ["N to 1 Hf", 0.09]], "structure_Å": "C1 0.00 0.00 2.81; H2 -1.04 0.02 2.46; H3 0.50 0.91 2.46; H4 0.01 -0.04 3.91; N5 0.67 -1.21 2.23; C6 -0.07 -2.44 2.68; H7 -1.09 -2.40 2.26; H8 0.42 -3.34 2.30; H9 -0.13 -2.48 3.78; Si10 2.32 -1.31 2.84; F11 2.23 -1.88 4.33; F12 3.02 0.10 3.01; F13 3.23 -2.37 2.09; Hf(s) 0.60 -0.98 -0.27"}, "run_times": ["a search for a fragment's poses with the learned potential PET-MAD (61 atoms): 761 s on 16 vCPUs (Intel Xeon).", "relaxations with a learned potential, and not DFT (61 atoms): 43 s on one shared H100.", "rev-vdW-DF2 relaxation of a slab, 6 runs (48 to 61 atoms): 69 to 516 s each on 16 vCPUs (AMD EPYC, Intel Xeon).", "rev-vdW-DF2 single point on a slab, with a search for lower electronic states, 3 runs (48 to 61 atoms): 25 to 256 s each on 16 vCPUs (Intel Xeon).", "r²SCAN+rVV10 single point on a slab, with a search for lower electronic states, 2 runs (48 to 61 atoms): 90 to 143 s each on 16 vCPUs (AMD EPYC).", "optB88-vdW single point on a slab, with a search for lower electronic states, 2 runs (48 to 61 atoms): 50 to 156 s each on 16 vCPUs (AMD EPYC, Intel Xeon).", "RPBE single point on a slab, with a search for lower electronic states, 2 runs (48 to 61 atoms): 24 to 80 s each on 16 vCPUs (AMD EPYC, Intel Xeon).", "rev-vdW-DF2 force constants of an adsorbate by finite differences in the DFT code, 3 runs (61 atoms): 239 to 606 s each on 16 vCPUs (AMD EPYC, Intel Xeon)."]}